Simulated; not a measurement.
{"formula": "Ba2SrNbO6", "space_group": "C2/m", "property": "magnetic moments under pressure", "method": {"name": "r²SCAN, from cells of slightly less and more volume with the shape and atoms relaxed, at 0 K", "program": "dft", "known_error": "In our tests of r²SCAN on three strongly magnetic metals, the net moment's fall with pressure was within 12% of the measured one in two of them, but three times too small in YFe₂, and in 29 crystals whose d ln m/d ln V was 1 or more, another meta-GGA found no magnetic order in half, and typically differed by a factor of two in the rest."}, "notes": ["The remaining notes are on the crystal's structure and ground state.", "r²SCAN can give a metal moments that are too large, or that the real one lacks, and can choose the wrong order."], "caution": "Some of these results are doubtful; see the notes after them.", "values": {"log_moment_slope_with_log_volume": 0.28, "hydrostatic_bulk_modulus_GPa": 101}, "structure": {"cell": {"a": 10.529, "b": 6.097, "c": 6.206, "beta": 124.59}, "sites": [["Ba", "4i", 0.2456, 0, 0.7343], ["Sr", "2a", 0, 0, 0], ["Nb", "2d", 0, 0.5, 0.5], ["O", "4i", 0.2792, 0, 0.1958], ["O", "8j", 0.0485, 0.2708, 0.3282]], "relaxed_in": "r²SCAN", "starting_structure": "a calculated one from the Alexandria database"}, "ground_state": {"method": "r²SCAN", "program": "dft", "energy_above_hull_meV_per_atom": 93, "magnetic_order": "ferromagnetic", "kind_of_order_is_decided_in_this_method": false}, "notes_on_the_results": {"notes": ["With 2% less and more volume (steps of 0.02 in ln V), and the shape and atoms relaxed, in the same magnetic order, the pressure changes by +2.11 and −1.92 GPa, which is a bulk modulus of 101 GPa. Each 1% of volume changes a by 0.31%, b by 0.39% and c by 0.23%, and the angles too.", "The integral of the spin density's size, which is 0.12 μB per atom, changes by −0.55% when squeezed and by +0.55% when stretched, so d ln m/d ln V is 0.28. The net moment doesn't change.", "Its elastic constants didn't settle whether the structure is mechanically stable, and these results are for it with its symmetry kept.", "The remaining notes are on the crystal's structure and ground state.", "The magnetic order is undecided, since the lowest states are too close to rank with confidence.", "The crystal's carriers and moments are those of holes in its anions' p bands. A functional without exact exchange spreads such holes too far, and so can a hybrid on the same symmetric structure. A real crystal would probably trap them, on single anions or in bonds between two, and not be a magnetic metal."]}, "run_times": {"this_property": ["r²SCAN relaxation in a fixed cell, 7 runs (10 atoms, 8×8×8 k-mesh, spin-polarised): from 28 s (2 steps) to 69 s (4 steps) on 16 vCPUs, summing to 5.4 min."]}}